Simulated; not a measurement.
{"formula": "BaSrAl2Si2", "space_group": "P-3m1", "property": "orbital make-up of the electronic states", "method": {"name": "r²SCAN, with Löwdin's projections of the states", "program": "our DFT code", "known_error": "In our tests on 61 crystals, our DFT code and VASP agreed within 0.05 eV on a centre and 1 point on a share nine times in ten, but another choice of orbitals often changes a share by 10 to 60% of itself, and typically moves a centre by 0.1 eV, or by 0.3 for an early metal's d and 0.7 for a metal's p."}, "notes": ["Our DFT code projects the states on free atoms' orbitals, made orthogonal by Löwdin's method, and our own script averages over energy, so counts and shares are approximate.", "A shell's centre is the mean energy of the middle 80% of its filled states, over all its element's atoms, and its marks are the means around their 10% and 90% points. Its count includes its share of the bonds, so a formally empty shell has one too.", "Energies are from the Fermi level, and states are counted down to −17 eV. A shell may have gaps between its marks, so its centre is a mean and needn't be a level. Weight in a distant band can pull a mark far out, and the centre too.", "Densities of states are of both spins, and are converged to about 5%, except beside narrow peaks and in dips. Those at the Fermi level are averaged over about 0.1 eV, so beside a steep edge they take in its tail.", "The rest of the states lies in shells that aren't named, such as most elements' outer s, or in no orbital, as between the atoms. Most metals' empty p shells aren't projected on, so their neighbours' counts and shares take in part of that weight.", "The empty d shells of Ba and Sr are projected on for the shares, and not for the counts.", "The d shells of Ba and Sr are wide enough to take in part of the neighbours' states, so their weight at the Fermi level can be too high.", "These states are calculated without spin–orbit coupling, which would split Ba 5p."], "structure": {"cell": {"a": 4.269, "c": 10.034}, "sites": [["Ba", "1a", 0, 0, 0], ["Sr", "1b", 0, 0, 0.5], ["Al", "2d", "1/3", "2/3", 0.2564], ["Si", "2d", "1/3", "2/3", 0.7343]], "relaxed_in": "r²SCAN", "starting_structure": "a calculated one from the Alexandria database"}, "values": {"filled_shells": {"Ba 5p": {"electrons_per_atom": 6.0, "centre_eV": -13.81, "lower_mark_eV": -14.1, "upper_mark_eV": -13.2}, "Al 3p": {"electrons_per_atom": 2.6, "centre_eV": -3.11, "lower_mark_eV": -8.6, "upper_mark_eV": -0.4}, "Si 3p": {"electrons_per_atom": 3.5, "centre_eV": -2.84, "lower_mark_eV": -5.7, "upper_mark_eV": -1.4}}, "states_at_the_fermi_level_per_eV_per_atom": 0.42, "mean_states_per_eV_per_atom_in_ranges_from_the_fermi_level": {"−1.5 to 0 eV": 0.27, "−0.3 to 0 eV": 0.45, "0 to 0.3 eV": 0.43, "0 to 1.5 eV": 0.44}, "shares_at_the_fermi_level_percent": {"Ba 5d": 30, "Al 3p": 25, "Sr 4d": 23, "Si 3p": 12, "the rest": 9}, "states_at_the_fermi_level_per_eV_per_atom_of_its_element": {"Ba 5d": 0.77, "Sr 4d": 0.59, "Al 3p": 0.31, "Si 3p": 0.15}}, "ground_state": {"method": "r²SCAN", "program": "our DFT code", "energy_above_hull_meV_per_atom": 1, "magnetic_order": "none"}, "notes_on_the_results": {"notes": ["Within 1.5 eV of the Fermi level the density of states, per eV and atom and averaged over about 0.1 eV, is highest (0.60) at +1.25 eV. Within 1.5 eV of the Fermi level it is lowest (0.050) at −1.15 eV."]}, "run_times": {"this_property": ["Our DFT code, r²SCAN single point with density of states, 2 runs (6 atoms, 400 k-points, 2,268-point k-mesh for the density of states): 9 to 11 s each on 16 vCPUs (AMD EPYC).", "Of these, the runs added for the analysis of the shells (methods run: r²SCAN) used 2.4 vCPU-minutes.", "Of these, the runs added for the analysis of the Fermi level (methods run: r²SCAN) used 2.9 vCPU-minutes.", "A calculation may also rest on runs that weren't added for it."]}}